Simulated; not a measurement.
{"formula": "Ag2Mn(BO3)2", "space_group": "R-3", "property": "effective masses", "method": {"name": "r²SCAN+U without spin–orbit coupling or phonons, as the bare bands' conductivity masses, averaged over each edge's carriers at 300 K", "program": "The DFT code and BoltzTraP2 26.3.1"}, "notes": ["A carrier's mass is the harmonic mean over directions.", "The distance to the next band is the least at one k-point, among the states within 0.1 eV of the edge.", "The moments are held in their order, which a real crystal may have lost at 300 K. Another order, even of nearly the same energy, can halve or double a heavy mass.", "Values are capped at 50 mₑ. A heavier mass is only rough, and the interpolation's noise can make it far too light.", "These masses can depend strongly on the U, and with the same U two codes differed by a quarter in one of our tests. Real carriers in such a crystal may hop as small polarons, which are left out.", "The remaining notes are on the crystal's structure and ground state.", "In our tests on oxides, the gap in r²SCAN with a U missed measured ones by 0.5 eV on average, and was about as often too wide as too narrow.", "r²SCAN+U can choose the wrong magnetic order, or give one to a crystal that really has none."], "caution": "Some of these results are doubtful; see the notes after them.", "structure": {"cell": {"a": 4.819, "c": 17.269}, "sites": [["Ag", "6c", 0, 0, 0.1908], ["Mn", "3a", 0, 0, 0], ["B", "6c", 0, 0, 0.3938], ["O", "18f", 0.0221, 0.4165, 0.2689]], "relaxed_in": "r²SCAN+U (U = 1.7 eV on Mn)", "starting_structure": "a calculated one from the Open Quantum Materials Database"}, "values": {"electron_mass_mₑ": 6.7, "electron_masses_by_direction_mₑ": {"in the ab plane": 4.5, "along c": "over 50"}, "electron_density_of_states_mass_mₑ": 13, "effective_density_of_conduction_states_at_300_K_per_cm3": 1.2e+21, "distance_to_the_next_conduction_band_of_its_spin_eV": 0.06, "hole_mass_mₑ": 4.3, "hole_masses_by_direction_mₑ": {"in the ab plane": 3.6, "along c": 6.9}, "hole_density_of_states_mass_mₑ": 16, "effective_density_of_valence_states_at_300_K_per_cm3": 1.6e+21, "distance_to_the_next_valence_band_of_its_spin_eV": 0.0}, "ground_state": {"method": "r²SCAN+U", "program": "dft", "energy_above_hull_meV_per_atom": 45, "magnetic_order": "antiferromagnetic"}, "notes_on_the_results": {"notes": ["Electrons: 4.51 mₑ in the ab plane and 190 along c, with a harmonic mean of 6.69. Their density-of-states mass, with all bands and valleys, is 13.0 mₑ. At the edge's own wavevector, the next band of its spin lies 0.36 eV higher. Among the states within 0.1 eV of the edge, that vertical distance falls to about 0.06 eV.", "The gap of these bands, 1.60 eV, is well under HSE06's, 2.70, but HSE06 can overstate the gaps of such compounds, so either may be the nearer.", "The magnetic cell is twice as large as the crystal's primitive cell. That folds the bands, so the next band can be the same one, brought from another wavevector.", "The remaining notes are on the crystal's structure and ground state.", "The crystal's relaxation began in space group P-1 with 11 atoms in the primitive cell, and ended within 0.03 Å of the higher symmetry of space group R-3."], "on_the_method": {"known_error": "We have no test on magnets or on bands as narrow as its electrons' and holes', whose masses depend strongly on the functional and the U, and whose real carriers often hop as small polarons."}}, "run_times": {"this_property": ["r²SCAN+U single point with band energies, 6 runs (22 atoms, 200 k-points, spin-polarised): from 27 s (bands at 1 k-point) to 65 s (bands at 320 k-points) on 16 vCPUs (AMD EPYC), summing to 4.8 min.", "BoltzTraP2, band interpolation and Boltzmann transport (22 atoms, 20 bands, 655 irreducible k-points): 23 s on 4 vCPUs (AMD EPYC).", "Together these used 78 vCPU-minutes."]}}